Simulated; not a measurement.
{"title": "Selective deposition: a molecule's loss from a full layer of HCOOH [formic acid] on amorphous Si₃N₄ with 4.3 NH₂ and 4.3 NH per nm², by H₂ [hydrogen]", "notation": "A star marks what is bound to the surface. Where an atom or a bond is called the face's, it may be the layer's.", "scope": "Only a few sorts of loss were searched, and “the by-product” is whatever leaves the layer. No other isomer of what leaves was searched.", "series": [{"series": "Selective deposition: a molecule's loss from a layer of HCOOH [formic acid] on each surface, by H₂ [hydrogen]", "what_changes": "the surface"}, {"series": "Selective deposition: a molecule's loss from a layer of each inhibitor on amorphous Si₃N₄ with 4.3 NH₂ and 4.3 NH per nm², by H₂ [hydrogen]", "what_changes": "the inhibitor"}, {"series": "Selective deposition: a molecule's loss from a layer of HCOOH [formic acid] on amorphous Si₃N₄ with 4.3 NH₂ and 4.3 NH per nm², by each co-reactant", "what_changes": "the co-reactant"}], "method": {"slab": "The slab was cut from a glass that learned NEP potentials quenched from the melt, and that r²SCAN+rVV10 relaxed to zero stress. Its lower part is held, and the cut bonds there are capped with H. The learned PET-MAD-S 1.6 annealed both the glass and the slab's top, and r²SCAN+rVV10 then chose among several forms. It carries a layer of CHO₂ from HCOOH, held by O–Si bonds, in place of some of the face's NH₂ (HCOOH + NH₂* → CHO₂* + NH₃), with 5 in the cell, or 4.3 per nm². Learned potentials proposed that packing, and it's full by our own criterion. For each sort of loss up to three molecules were tried, from the half that the potential finds better held (or the nearest pairs, for a disulfide), and the easiest is given. A weaker one may go sooner, and the last ones later. For this record DFT relaxed all but the 39 held atoms of the slab's 110 (Si₃₁C₅H₂₃N₄₁O₁₀), in a periodic cell of 10.73 by 10.87 Å at 87° (1.16 nm²) that is 27.5 Å high.", "dft": "Plane-wave PAW DFT, with a cutoff of 540 eV (around which the plane waves fade out), the Γ point alone, Gaussian smearing of 0.01 eV and a dipole correction. Each gas is one molecule in a box, at the same cutoff. Structures were converged on r²SCAN+rVV10's own forces, to 0.03 eV/Å unless a doubt says otherwise, by our optimiser, in which a learned potential only chooses the next point. Each energy is then a single point with a search for lower electronic states, magnetic ones included. The values in HSE06-D3(BJ), optB88-vdW, rev-vdW-DF2 and ωB97M-V are such single points on r²SCAN+rVV10's structures, and not those methods' own minima or saddles.", "search_for_poses": "The bound state is the lowest unreacted one that the searches for reactions met, so only places near the reacting sites were tried.", "search_for_reactions": "The sorts of reaction were chosen by rule, from the molecule's groups and the face's sites. Each was searched with the potential PET-MAD (PET-MAD-S 1.6, learned from r²SCAN without spin), with D3(BJ) added, from many docked starts at a few sites of each kind, by climbing from half-made bonds and by driving them. DFT followed the likeliest paths of the likeliest sorts, going by their tops and by how firmly their products are held. A product is its own path's, and a lower one may lie at another site. A saddle has a negative curvature in DFT, and was followed down on both sides. No barrier was searched for between the gas, the bound state and a path's own start. A lower path, or another reaction altogether, may exist.", "warnings": "The optimiser's points go through the program's interface for dynamics, which can warn of a trajectory's energy whenever the search jumps to an unrelated structure. A real change of electronic state at a given structure shows against its single point, and is then listed as a doubt.", "states": "All of these are r²SCAN+rVV10's, unless a key names another method. An atom's number is its place in the cell, and a bonded neighbour is any atom within about 1.3 times the sum of the covalent radii, which at a saddle can be a mere contact. Energies count from the surface before the step, with any arriving gas far away. An imaginary wavenumber is from DFT's curvature along a direction that the optimiser's model gave, so its size is a lower limit. A slab's gap and edges are those of the whole thin slab at its k-points, surface states and underside included, so they aren't the material's own. Where a molecule has no bound empty level, its LUMO is a state of its box. The dipole is the whole cell's, and is positive where its positive end is on top. Lists of vibrations hold the other atoms still, and so can give a smaller imaginary one. Positions are those of the molecule and the atoms that hold it, with the vacuum along +z."}, "known_errors": ["This method's transition states missed our check against measurements: r²SCAN+rVV10 put 18 of 19, mostly of small molecules on silicon and metals, lower against the gas than experiments do, and was off by 0.38 eV on average (76% of their mean size, or 3.7 decades in a rate at 250 °C), and rev-vdW-DF2 by 0.30 eV (59%). A second check judged r²SCAN+rVV10's mean errors by pass marks that we fixed beforehand. Its measurements are mostly of small molecules, and its desorptions mostly of weakly bound ones, near 200 K. The 55 free-energy barriers to desorption from metals were 22% off, mostly too high, which passes, but is no better than guessing one value for all (rev-vdW-DF2 was 30% off, mostly too low, and misses). Without Au and Ag r²SCAN+rVV10's error is 32%, which would miss. The 31 on bare oxides and graphite were 18% off, which passes (rev-vdW-DF2 was 29% off, and misses). The 20 prefactors of desorption were 1.5 decades off, mostly too high, which only just passes, but is no better than guessing one value for all. The 16 free-energy barriers to a first reaction on metals were 26% off, mostly too low, which misses (rev-vdW-DF2 was 26% off, mostly too low, and misses). The 14 free-energy barriers to a layer's decomposition on metals were 51% off, mostly too high, which misses, and is no better than guessing one value for all (rev-vdW-DF2 was 50% off, and misses). The worst was four times too high, in a perfect layer that left its fragments no free site, and 3 more layers gave no value. The 10 chances that a precursor reacts at a collision were 4.2 decades off, too high in 8, which misses, and is no better than guessing one value for all (rev-vdW-DF2 was 4.0 decades off, too high in 8, and misses). About half of those references are our estimates from the dose that saturates a face, whereas the calculation is for its best site. The 12 chances that H₂ or CH₄ reacts at a collision with a metal were 1.6 decades off, too high in 12, which passes (rev-vdW-DF2 was 1.0 decades off, too high in 10, and passes). The 43 full layers' densities were 27% off, which misses. On metals the outcome was right for 42 of 43 molecules that react on heating, and 18 of 27 that leave whole, which misses. Another 5 of its slowest cases hadn't ended. No rate was checked for a precursor of Mo, Ru or Hf, on a native oxide, or for any precursor on a layer.", "Outside the rates, energies are electronic ones, extrapolated to no smearing, with no zero-point, thermal or entropy terms and no spin–orbit coupling. They hold for this slab and coverage, and the slab's size wasn't varied for this case.", "The layer is one small, perfect patch, and its neighbours' rearranging adds noise to every energy. A molecule beside a gap, a step or an earlier loss may go much sooner. One that has made further bonds to the face or to its neighbours, which this layer leaves out, may go much later.", "These are calculated steps on ideal slabs, and no forecast of whether or where a film grows, even where the methods agree. A rule that we built on such steps called 22 of 50 published cases of selective deposition rightly (44%), where always saying “no selectivity” gets 25.", "The Si₃N₄ slab isn't in its lowest form. The values here count from the slab as it was prepared, unless they say otherwise."], "doubts": ["This is one patch of 1.2 nm² of one glass, whose sites differ from each other and from other patches'. Its top has tetrahedra that share an edge, which may be unusually reactive.", "Some of these results are doubtful; see the notes after them."], "binding": {"value": {"quantity": "adsorption energy, which is negative where it binds. With its sign turned it's the barrier to desorption, if none lies in the way of adsorption", "eV": {"r²SCAN+rVV10": -0.1, "HSE06-D3(BJ)": -0.12, "optB88-vdW": -0.13, "rev-vdW-DF2": -0.1, "ωB97M-V": -0.13}, "agreement": "The slab's 5 methods with dispersion agree on the sign, and span 0.03 eV, or 30% of r²SCAN+rVV10's value."}, "held_by": "no bond or hydrogen bond, going by distances", "shortest_distances_Å": {"its H to the face's Si": 3.33}, "states": {"the surface alone": {"bonded_neighbours_Å": {"Si69": "N72 1.72, N50 1.74, N70 1.74, N57 1.78, Si59 2.40", "O91": "C92 1.20"}, "bader_charges_e": {"Si69": 3.18, "O91": -1.23}, "gap_eV": {"r²SCAN+rVV10": 3.99, "HSE06-D3(BJ)": 4.94}, "band_edges_from_the_vacuum_eV": {"r²SCAN+rVV10": {"highest_filled": -6.1, "lowest_empty": -2.11}, "HSE06-D3(BJ)": {"highest_filled": -6.73, "lowest_empty": -1.79}}, "dipole_e_Å": -0.53}, "the free molecule": {"bonded_neighbours_Å": {"H111": "H112 0.74", "H112": "H111 0.74"}, "bader_charges_e": {"H111": 0.0, "H112": 0.0}, "homo_lumo_gap_eV": {"r²SCAN+rVV10": 10.91, "HSE06-D3(BJ)": 11.49}}, "the bound molecule": {"bonded_neighbours_Å": {"Si69": "N72 1.72, N50 1.74, N70 1.74, N57 1.78, Si59 2.40", "O91": "C92 1.21", "H111": "H112 0.75", "H112": "H111 0.75"}, "bader_charges_e": {"Si69": 3.18, "O91": -1.23, "H111": 0.01, "H112": -0.01, "sum over the atoms from the gas": 0.0}, "gap_eV": {"r²SCAN+rVV10": 3.99, "HSE06-D3(BJ)": 4.93}, "dipole_e_Å": -0.53}}, "vibrations": {"method": "r²SCAN+rVV10, harmonic, with imaginary wavenumbers written as negative", "moving_atoms": "H2", "zero_point_energy_less_the_reactants_eV": 0.06, "wavenumbers_per_cm": [4362, 359, 300, 185, 142, 97]}, "positions_Å": "N50 0.37 -1.18 11.62; N57 2.43 -2.86 12.15; Si59 -0.69 -2.28 12.45; Si69 1.53 -1.49 12.87; N70 2.34 -0.01 13.32; N72 0.25 -2.03 13.89; O91 3.00 -5.62 14.14; C92 1.86 -5.57 14.55; H111 3.39 -3.03 15.21; H112 3.28 -2.38 15.56"}, "reactions": [{"sort": "the group's replacement by the co-reactant", "equation": "CHO₂* + H₂ → HCOOH + H*", "reacting_bonds": {"where_the_path's_search_began": "at a Si atom bonded to three N and one O, for the first molecule that was tried", "bonds_to_form": ["H112–O95", "H111–Si64"], "bonds_to_break": ["H111–H112", "O97–Si64"]}, "outcome": "One saddle was found on the path.", "values": [{"quantity": "barrier, from the bound molecule to the highest saddle", "eV": {"r²SCAN+rVV10": 1.99, "HSE06-D3(BJ)": 1.99, "optB88-vdW": 2.04, "rev-vdW-DF2": 1.94, "ωB97M-V": 2.22}, "agreement": "The slab's 5 methods with dispersion span 0.28 eV, or 14% of r²SCAN+rVV10's value."}, {"quantity": "energy of the highest saddle, from the reactants apart", "eV": {"r²SCAN+rVV10": 1.89, "HSE06-D3(BJ)": 1.87, "optB88-vdW": 1.91, "rev-vdW-DF2": 1.84, "ωB97M-V": 2.09}, "agreement": "The slab's 5 methods with dispersion agree on the sign, and span 0.25 eV, or 13% of r²SCAN+rVV10's value."}, {"quantity": "reaction energy with all the products on the surface, from the reactants apart", "eV": {"r²SCAN+rVV10": 0.84, "HSE06-D3(BJ)": 0.74, "optB88-vdW": 0.83, "rev-vdW-DF2": 0.83, "ωB97M-V": 0.82}, "agreement": "The slab's 5 methods with dispersion agree on the sign, and span 0.10 eV, or 12% of r²SCAN+rVV10's value."}, {"quantity": "reaction energy with the by-product in the gas, from the reactants apart", "eV": {"r²SCAN+rVV10": 1.04, "HSE06-D3(BJ)": 0.92, "optB88-vdW": 1.04, "rev-vdW-DF2": 0.92, "ωB97M-V": 1.03}, "agreement": "The slab's 5 methods with dispersion agree on the sign, and span 0.12 eV, or 12% of r²SCAN+rVV10's value."}, {"quantity": "desorption energy of the by-product, which includes the surface's relaxation afterwards, with no barrier searched for", "eV": {"r²SCAN+rVV10": 0.2, "HSE06-D3(BJ)": 0.18, "optB88-vdW": 0.21, "rev-vdW-DF2": 0.09, "ωB97M-V": 0.22}, "agreement": "The slab's 5 methods with dispersion agree on the sign, and span 0.13 eV, or 65% of r²SCAN+rVV10's value."}], "states": [{"state": "the path's start", "is": "a minimum", "energy_eV": 0.01, "lengths_Å": {"H112–O95": 3.3, "H111–Si64": 3.72, "H111–H112": 0.74, "O97–Si64": 1.68}}, {"state": "the saddle", "is": "a saddle", "energy_eV": 1.89, "lengths_Å": {"H112–O95": 1.26, "H111–Si64": 1.71, "H111–H112": 0.95, "O97–Si64": 1.86}, "angles_deg": {"H111–H112–O95": 164, "H112–H111–Si64": 119, "O97–Si64–H111": 82}, "imaginary_wavenumber_per_cm": 824, "bonded_neighbours_Å": {"Si64": "N65 1.70, N43 1.73, N55 1.76, H111 1.71, O97 1.86", "O95": "C96 1.25", "O97": "C96 1.28, Si64 1.86", "H111": "H112 0.95, Si64 1.71", "H112": "H111 0.95"}, "bader_charges_e": {"Si64": 3.19, "O95": -1.17, "O97": -1.37, "H111": -0.53, "H112": 0.43}, "gap_eV": {"r²SCAN+rVV10": 3.55, "HSE06-D3(BJ)": 4.68}, "dipole_e_Å": -0.47}, {"state": "the path's end", "is": "a minimum", "energy_eV": 0.84, "lengths_Å": {"H112–O95": 0.97, "H111–Si64": 1.48, "H111–H112": 2.05, "O97–Si64": 3.09}, "bonded_neighbours_Å": {"Si64": "H111 1.48, N65 1.69, N43 1.69, N55 1.71", "O95": "H112 0.97, C96 1.33", "O97": "C96 1.20", "H111": "Si64 1.48", "H112": "O95 0.97"}, "bader_charges_e": {"Si64": 3.15, "O95": -1.15, "O97": -1.24, "H111": -0.72, "H112": 0.59}, "gap_eV": {"r²SCAN+rVV10": 3.95, "HSE06-D3(BJ)": 4.9}, "dipole_e_Å": -0.41}, {"state": "the surface after the step", "is": "a minimum", "lengths_Å": {"H111–Si64": 1.48}, "bonded_neighbours_Å": {"Si64": "H111 1.48, N43 1.69, N65 1.70, N55 1.72", "H111": "Si64 1.48"}, "bader_charges_e": {"Si64": 3.14, "H111": -0.72}, "gap_eV": {"r²SCAN+rVV10": 3.99, "HSE06-D3(BJ)": 4.93}, "band_edges_from_the_vacuum_eV": {"r²SCAN+rVV10": {"highest_filled": -6.13, "lowest_empty": -2.14}, "HSE06-D3(BJ)": {"highest_filled": -6.76, "lowest_empty": -1.82}}, "dipole_e_Å": -0.55}, {"state": "the leaving gas", "is": "a molecule of CH₂O₂", "lengths_Å": {"H112–O95": 0.97}, "bonded_neighbours_Å": {"O95": "H112 0.97, C96 1.34", "O97": "C96 1.20", "H112": "O95 0.97"}, "bader_charges_e": {"O95": -1.15, "O97": -1.21, "H112": 0.59}, "homo_lumo_gap_eV": {"r²SCAN+rVV10": 6.06, "HSE06-D3(BJ)": 7.47}}], "vibrations_at_its_top": {"method": "r²SCAN+rVV10, harmonic, with imaginary wavenumbers written as negative", "moving_atoms": "CH3O2Si", "zero_point_energy_less_the_reactants_eV": 0.13, "wavenumbers_per_cm": [3096, 2090, 1662, 1577, 1397, 1371, 1218, 1164, 1056, 791, 660, 636, 501, 386, 357, 283, 253, 166, 94, 12, -795]}, "positions_Å": {"the saddle": "N43 6.97 7.60 11.15; N55 8.94 8.82 12.20; Si64 7.85 7.51 12.64; N65 8.78 6.09 12.61; O95 6.44 7.63 15.52; C96 6.09 6.72 14.74; O97 6.46 6.65 13.52; H98 5.41 5.93 15.09; H111 8.03 8.27 14.16; H112 7.37 8.13 14.83", "the surface after the step": "N43 7.06 7.58 11.07; N55 8.94 8.86 12.36; Si64 7.88 7.52 12.55; N65 8.70 6.04 12.55; H111 7.05 7.58 13.77"}}], "rates": {"about": "Rates are by transition-state theory, from each named method's energies on r²SCAN+rVV10's structures, with a value for each temperature. The spread is the range of the methods' logarithms. rev-vdW-DF2 and optB88-vdW are close kin, so their agreement shows little. Gases are ideal, with their translation, rigid rotation, symmetry number and spin. Calculated vibrations are r²SCAN+rVV10's harmonic ones, of the whole molecule and of the surface's light atoms that it engages. A small imaginary one counts as real, and any under 50 cm⁻¹ is raised to that. Every site is taken to cover 0.2 nm², to match the calculated one, to ignore its neighbours and to trap each molecule that strikes it while it's empty. Desorption follows from that by detailed balance. “At once” marks a constant over kT/h, about 10¹³ s⁻¹, where this theory fails and no spread is given. A reaction's rate is how fast an unreacted site is converted for good, if that were its only reaction. A layer's group that leaves as a molecule counts as lost only once it's in the gas. The rate includes the wait for a molecule, so it can't exceed the collisions, and methods that all reach that limit may still differ on the barrier. Tunnelling, other conformers and a weakly bound molecule's free gliding are left out, so the spread isn't the whole error. These are single steps on an ideal face, and not rates of growth.", "celsius": [150, 250, 350, 450], "gas_pressure_Pa": 10, "log10_collisions_with_a_site_per_second": [5.3, 5.2, 5.2, 5.1], "the_whole_molecule": {"vibrations": "calculated", "entropy_of_adsorption_J_per_mol_K_at_250_C_and_1_bar": -78, "desorption": {"log10_prefactor_per_second_at_250_C": 13.1, "arrhenius_activation_energy_eV_at_250_C": {"r²SCAN+rVV10": 0.01, "rev-vdW-DF2": 0.01, "optB88-vdW": 0.04, "HSE06-D3(BJ)": 0.03, "ωB97M-V": 0.03}, "log10_rate_constant_per_second": {"r²SCAN+rVV10": ["at once", 13.0, 13.0, 13.0], "rev-vdW-DF2": ["at once", 13.0, 13.0, 13.0], "optB88-vdW": [12.6, 12.7, 12.8, 12.8], "HSE06-D3(BJ)": [12.7, 12.8, 12.8, 12.8], "ωB97M-V": [12.7, 12.8, 12.8, 12.8], "spread": [null, 0.3, 0.2, 0.2]}}, "log10_share_of_sites_taken_if_it_did_not_react": {"r²SCAN+rVV10": [-7.7, -7.8, -7.8, -7.8], "rev-vdW-DF2": [-7.7, -7.8, -7.8, -7.9], "optB88-vdW": [-7.4, -7.5, -7.6, -7.6], "HSE06-D3(BJ)": [-7.5, -7.6, -7.7, -7.7], "ωB97M-V": [-7.4, -7.6, -7.6, -7.7], "spread": [0.3, 0.3, 0.2, 0.3]}}, "reactions": [{"equation": "CHO₂* + H₂ → HCOOH + H*", "vibrations": "calculated", "over_its_transition_state_from_the_bound_molecule": {"log10_prefactor_per_second_at_250_C": 10.4, "arrhenius_activation_energy_eV_at_250_C": {"r²SCAN+rVV10": 1.97, "rev-vdW-DF2": 1.93, "optB88-vdW": 2.03, "HSE06-D3(BJ)": 1.98, "ωB97M-V": 2.2}, "log10_rate_constant_per_second": {"r²SCAN+rVV10": [-13.1, -8.6, -5.5, -3.3], "rev-vdW-DF2": [-12.5, -8.1, -5.1, -3.0], "optB88-vdW": [-13.7, -9.1, -5.9, -3.7], "HSE06-D3(BJ)": [-13.1, -8.6, -5.6, -3.4], "ωB97M-V": [-15.8, -10.8, -7.4, -4.9], "spread": [3.3, 2.7, 2.3, 1.9]}}, "log10_reverse_rate_constant_per_second": {"r²SCAN+rVV10": [1.1, 3.1, 4.6, 5.6], "rev-vdW-DF2": [1.5, 3.5, 4.9, 5.9], "optB88-vdW": [0.7, 2.8, 4.3, 5.4], "HSE06-D3(BJ)": [0.1, 2.3, 3.9, 5.0], "ωB97M-V": [-1.7, 0.9, 2.7, 4.0], "spread": [3.2, 2.6, 2.2, 1.9]}, "desorption_of_its_by_product": "at once", "log10_chance_that_a_colliding_molecule_reacts_before_it_leaves": {"r²SCAN+rVV10": [-26.0, -21.6, -18.5, -16.3], "rev-vdW-DF2": [-25.5, -21.1, -18.2, -16.0], "optB88-vdW": [-26.3, -21.8, -18.7, -16.5], "HSE06-D3(BJ)": [-25.9, -21.4, -18.4, -16.2], "ωB97M-V": [-28.5, -23.6, -20.2, -17.8], "spread": [3.0, 2.5, 2.0, 1.8]}, "log10_rate_per_site_per_second": {"r²SCAN+rVV10": [-20.8, -16.4, -13.4, -11.2], "rev-vdW-DF2": [-20.2, -15.9, -13.0, -10.9], "optB88-vdW": [-21.1, -16.6, -13.5, -11.3], "HSE06-D3(BJ)": [-20.6, -16.2, -13.2, -11.1], "ωB97M-V": [-23.3, -18.4, -15.0, -12.6], "spread": [3.1, 2.5, 2.0, 1.7]}}]}, "notes_on_the_results": {"doubts": ["The layer is crowded, in that its weakest molecule gains 0.3 eV less than a lone one in r²SCAN+rVV10. Any one molecule's loss can relieve that, so a fast loss may only thin the layer."]}, "run_times": ["r²SCAN+rVV10 relaxation, with the learned potential PET-MAD choosing the steps, 5 runs (107 to 112 atoms): 35 to 50 s each on 16 vCPUs (AMD EPYC).", "r²SCAN+rVV10 single point, with a search for lower electronic states, 8 runs (107 to 112 atoms): 46 to 167 s each on 16 vCPUs (AMD EPYC, Intel Xeon).", "r²SCAN+rVV10 relaxation of a molecule in the DFT code, with the learned potential PET-MAD choosing the steps, 2 runs (2 to 5 atoms): 13 to 37 s each on 8 vCPUs (AMD EPYC, Intel Xeon).", "r²SCAN+rVV10 single point of a molecule in the DFT code, with a search for lower electronic states, 2 runs (2 to 5 atoms): 18 to 42 s each on 8 vCPUs (AMD EPYC, Intel Xeon).", "search for the step's paths with the learned potential PET-MAD and D3(BJ) (112 atoms): 1,734 s on 32 vCPUs (AMD EPYC).", "r²SCAN+rVV10 search for saddles and their ends in the DFT code, with the learned potential PET-MAD choosing the steps (112 atoms): 1,474 s on 16 vCPUs (Intel Xeon).", "anneals by molecular dynamics, and relaxations with a learned potential, and not DFT (107 atoms): 40 s on one shared H100.", "rev-vdW-DF2 single point of a molecule in the DFT code, with a search for lower electronic states, 2 runs (2 to 5 atoms): 10 to 30 s each on 8 vCPUs (AMD EPYC, Intel Xeon).", "optB88-vdW single point of a molecule in the DFT code, with a search for lower electronic states, 2 runs (2 to 5 atoms): 10 to 33 s each on 8 vCPUs (AMD EPYC, Intel Xeon).", "HSE06-D3(BJ) single point of a molecule in the DFT code, with a search for lower electronic states, 2 runs (2 to 5 atoms): 9 to 40 s each on 8 vCPUs (AMD EPYC, Intel Xeon).", "ωB97M-V single point of a molecule in the DFT code, with a search for lower electronic states, 2 runs (2 to 5 atoms): 25 to 94 s each on 8 vCPUs (AMD EPYC, Intel Xeon).", "rev-vdW-DF2 single point, with a search for lower electronic states (110 atoms): 35 s on 16 vCPUs (AMD EPYC).", "optB88-vdW single point, with a search for lower electronic states (110 atoms): 89 s on 16 vCPUs (Intel Xeon).", "HSE06-D3(BJ) single point, with a search for lower electronic states (110 atoms): 262 s on 16 vCPUs (Intel Xeon).", "ωB97M-V single point, with a search for lower electronic states (110 atoms): 654 s on 16 vCPUs (Intel Xeon).", "rev-vdW-DF2 single points on 4 structures in the DFT code, with a search for lower electronic states (112 atoms): 542 s on 16 vCPUs (Intel Xeon).", "optB88-vdW single points on 4 structures in the DFT code, with a search for lower electronic states (112 atoms): 539 s on 16 vCPUs (Intel Xeon).", "HSE06-D3(BJ) single points on 4 structures in the DFT code, with a search for lower electronic states (112 atoms): 574 s on 16 vCPUs (AMD EPYC).", "ωB97M-V single points on 4 structures in the DFT code, with a search for lower electronic states (112 atoms): 1,894 s on 16 vCPUs (AMD EPYC).", "r²SCAN+rVV10 force constants by finite differences in the DFT code, 5 runs (107 to 112 atoms): 93 to 778 s each on 16 vCPUs (AMD EPYC, Intel Xeon).", "r²SCAN+rVV10 force constants by finite differences in the DFT code, 2 runs (2 to 5 atoms): 25 to 103 s each on 8 vCPUs (AMD EPYC)."]}